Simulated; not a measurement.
{"formula": "Fe", "space_group": "Fm-3m", "property": "surface energy and work function", "of": {"face": "(1 1 0)", "termination": "Fe, with Fe at 1.29 Å beneath it as cut"}, "method": {"name": "r²SCAN on a slab", "program": "dft", "known_error": "In our r²SCAN tests on four faces of Fe and Ni, work functions were 0.25 to 1.0 eV too low, and Fe's mean surface energy matched measurement; other magnets' are untested."}, "notes": ["The slab was started in the crystal's magnetic order, and no other was tried at the face.", "The surface stress is rough: in our test on one face of a metal, it went from 0.8 to 1.9 N/m with the mesh and the thickness.", "The moments are sizes, for each element's outermost atoms, however deep those lie. Each is within a sphere whose radius is about 0.4 of its atom's shortest bond, so a change in that bond at the face changes the value by that alone.", "The cut breaks 63.7 Fe–Fe (2.58 Å) bonds per nm², for the two new faces together.", "The slab is bare and stoichiometric. A learned potential (PET-OMat) chose its cut and starting positions, from which r²SCAN relaxed it. A reconstruction may have been missed, and no other thickness was tried.", "The remaining notes are on the crystal's structure and ground state.", "A real form can lie above another if it is made at high pressure or temperature. DFT can also misrank two forms, as r²SCAN puts rutile above anatase, and hcp Co above bcc.", "r²SCAN can give a metal moments that are too large, or that the real one lacks, and can choose the wrong order."], "caution": "The crystal's structure or ground state is in some doubt; see the notes after the results.", "values": {"surface_energy_J_per_m2": 2.38, "work_function_eV": 3.85, "tensile_surface_stress_averaged_over_directions_N_per_m": 2.3, "outer_atoms_move_out_from_slab_middle_A": {"Fe": -0.07}, "moment_within_spheres_of_topmost_atoms_μB": {"Fe": 3.13}, "their_moment_within_spheres_in_the_crystal_μB": {"Fe": 2.93}}, "measured": ["Measured on Fe (γ, Fm-3m): mean surface energy 2.1 J/m² (polycrystal).", "Measured on Fe (fcc, Fm-3m): mean surface energy 2.2 J/m².", "Measured on Fe (γ, Fm-3m): work function 4.31 eV (thermionic).", "Measured on Fe (γ, Fm-3m): work function 4.68 eV (flagged relatively uncertain, photoemission)."], "structure": {"cell": {"a": 3.649}, "sites": [["Fe", "4a", 0, 0, 0]], "relaxed_in": "r²SCAN", "starting_structure": "a measured one from the Crystallography Open Database", "slab": {"atoms": 12, "thickness_A": 15.5, "surface_cell": {"a": 2.58, "b": 3.65, "gamma": 90.0}}}, "ground_state": {"method": "r²SCAN", "program": "dft", "energy_above_hull_meV_per_atom": 102, "magnetic_order": "ferromagnetic"}, "notes_on_the_results": {"notes": ["The remaining notes are on the crystal's structure and ground state.", "Another structure of this formula, a measured one (COD 9006587) in space group Im-3m, lies 102 meV per atom below the crystal."]}, "run_times": {"this_property": ["The learned potential PET-OMat, first guess at the structure, which DFT may not use (1 atom): 12 s on 4 vCPUs (AMD EPYC).", "The learned potential PET-OMat, screening and relaxations of candidate slabs, 3 runs (at most 96 atoms): from 13 s (1 face) to 31 s (7 faces) on 16 vCPUs, summing to 59 s.", "r²SCAN relaxation in a fixed cell (7 atoms, 196 k-points, spin-polarised, cell with vacuum, 4 steps): 54 s on 4 vCPUs (Intel Xeon Platinum 8488C).", "r²SCAN relaxation in a fixed cell, 2 runs (spin-polarised, cell with vacuum): 55 s (9 atoms, 196 k-points, 5 steps) and 97 s (12 atoms, 140 k-points, 4 steps) on 16 vCPUs (AMD EPYC).", "r²SCAN single point, 5 runs (spin-polarised): from 30 s (7 atoms, 441 k-points, cell with vacuum) to 2.7 min (1 atom, 16,065 k-points) on 4 vCPUs, summing to 6.4 min.", "r²SCAN single point (12 atoms, 315 k-points, spin-polarised, cell with vacuum): 59 s on 16 vCPUs (AMD EPYC).", "Together these used 1.7 vCPU-hours.", "These runs were for 3 cuts of its faces together."]}}